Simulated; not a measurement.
{"formula": "SrAu2SiTe4", "space_group": "I222", "property": "spin–orbit splittings at the band edges", "method": {"name": "r²SCAN with spin–orbit coupling", "program": "dft", "known_error": "In our tests on 11 semiconductors with no atom heavier than tellurium, r²SCAN's split-off energies were typically 5% under the measured ones (in Carrier and Wei, arXiv:cond-mat/0403409), while its gaps are usually too narrow, and its spin splittings have had only one test against measurement (Sakano et al., arXiv:1205.3005)."}, "notes": ["The bands, and so the gap, were made self-consistent with spin–orbit coupling, with no atom moved.", "Coordinates of k are in the reciprocal axes of the conventional cell.", "The remaining notes are on the crystal's structure and ground state.", "The ground state's two gaps alone don't show whether spin–orbit coupling has inverted the bands.", "Without spin–orbit coupling, a narrow gap in r²SCAN+rVV10 of a compound of Sb, Te, Hg or Tl can be too wide as well as too narrow."], "caution": "Some of these results are doubtful; see the notes after them.", "values": {"r²SCAN_gap_without_the_coupling_eV": 0.23, "r²SCAN_gap_with_the_coupling_eV": 0.21, "valence_top_at": "near k = (0.13, 0, 1)", "conduction_bottom_at": "zone-boundary point k = (0, 0, 1)", "valence_spin_splitting_meV": 35, "valence_spin_splitting_coefficient_α_eV_Å": 0.56, "conduction_spin_splitting_meV": 0, "conduction_spin_splitting_coefficient_α_eV_Å": 0.11}, "structure": {"cell": {"a": 7.181, "b": 8.289, "c": 8.372}, "sites": [["Sr", "2a", 0, 0, 0], ["Au", "4h", 0.5, 0.3236, 0], ["Si", "2d", 0, 0.5, 0], ["Te", "8k", 0.2019, 0.3261, 0.1796]], "relaxed_in": "r²SCAN+rVV10", "starting_structure": "a calculated one from the Alexandria database"}, "ground_state": {"method": "r²SCAN+rVV10", "program": "dft", "energy_above_hull_meV_per_atom": 60, "magnetic_order": "none"}, "notes_on_the_results": {"notes": ["r²SCAN's gap with the coupling, 0.21 eV, is well under HSE06's with spin–orbit coupling, 0.45, which can make the spin splittings many times too large.", "Without the coupling, neither edge is a threefold level that lies clear of the other bands, so no split-off energy is given.", "Spins at the valence edge: the band's two branches lie 35 meV apart. The edge lies 0.109 Å⁻¹ from the zone-boundary point k = (0, 0, 1), where time reversal makes them meet, and 14 meV higher than the band there. Near that point they part by 2αk, with a linear coefficient α of 0.56 eV Å along [0 0 1], 0.16 along [1 0 0], and 0.06 at right angles to both. The edge's offset is partly in a direction with less splitting, and parts the levels only as 0.032 Å⁻¹ would at the largest α. The spins keep mostly to one axis, along [0 0 1]. Their component along it makes up 91% of their squared length, with each direction of k weighted by its splitting squared. Rashba's pattern makes up 0% of the spins' squared length, with the same weights.", "Spins at the conduction edge: the band's two branches lie within 1 meV of each other. Near the zone-boundary point k = (0, 0, 1) they part by 2αk, with a linear coefficient α of 0.11 eV Å across [0 1 0] and 0.06 along it. The spins point towards the point or away from it, in a radial pattern, one way where k lies along [0 0 1] and the other way where it lies across that. Their component along any one axis makes up at most 47% of their squared length, with each direction of k weighted by its splitting squared. Rashba's pattern makes up 0% of the spins' squared length, with the same weights."]}, "run_times": {"this_property": ["r²SCAN single point, 2 runs (8 atoms): 10 s (45 k-points) and 20 s (192 k-points) on 4 vCPUs (AMD EPYC).", "r²SCAN single point with band energies (8 atoms, 96 k-points, bands at 107 k-points): 15 s on 16 vCPUs (AMD EPYC).", "r²SCAN single point with band energies (8 atoms, 96 k-points, bands at 4 k-points): 15 s on 4 vCPUs (AMD EPYC).", "r²SCAN+SOC single point with band energies (8 atoms, 4×4×4 k-mesh, with a search for the band edges over many further k-points): 41 s on 16 vCPUs (AMD EPYC).", "Together these used 18 vCPU-minutes."]}}